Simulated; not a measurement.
{"formula": "Mg4Ag15Ga", "space_group": "P4/mmm", "property": "optical response and colour of a metal", "method": {"name": "r²SCAN", "program": "dft", "known_error": "In our tests on 21 metals, its reflectance near 633 nm missed the measured one by 4 percentage points in the median, but by 19 to 28 in copper, TiN and AuAl₂, and in an earlier test by 38 in VN."}, "notes": ["The spectrum is that of independent particles, without local fields or spin–orbit coupling. The free electrons' damping isn't calculated, but taken as 0.1 eV. The transitions between bands are smeared by 0.1 eV, and their lifetimes, which would smooth peaks and dips, are left out.", "A reflectance is a flat surface's at normal incidence, and the colour is that of its mirror reflection in daylight. They and ε are means over polarisations. The film is free-standing and has that mean ε, and the sunlight is AM1.5G. The sphere is far smaller than the wavelength, and a value for a range is a mean over photon energy. The dip is the lowest clear local minimum from 390 to 750 nm, and its place is only rough.", "r²SCAN puts the filled d bands of Ag too high, so any transitions from them begin too low, in a true metal by some tenths of an eV.", "The lowest plasmon is taken as the first energy at which ε₁ rises through zero with an ε₂ under 2, or under 5 if that zero is sharp. The strongest peak of energy loss can lie far higher."], "structure": {"cell": {"a": 4.108, "c": 20.568}, "sites": [["Mg", "2g", 0, 0, 0.1985], ["Mg", "2g", 0, 0, 0.3994], ["Ag", "1c", 0.5, 0.5, 0], ["Ag", "2e", 0, 0.5, 0.5], ["Ag", "2h", 0.5, 0.5, 0.1981], ["Ag", "2h", 0.5, 0.5, 0.3994], ["Ag", "4i", 0, 0.5, 0.0979], ["Ag", "4i", 0, 0.5, 0.2989], ["Ga", "1a", 0, 0, 0]], "relaxed_in": "r²SCAN", "starting_structure": "a calculated one from the Alexandria database"}, "values": {"unscreened_plasma_energy_of_free_electrons_eV": 7.72, "least_unscreened_plasma_energy_over_polarisations_eV": 7.52, "polarisation_of_plasmon_and_onset": "none, as they are those of the mean ε", "lowest_plasmon_eV": 7.43, "interband_onset_eV": null, "reflectance_percent": {"450 nm": 54, "550 nm": 82, "633 nm": 90, "650 nm": 91}, "permittivity_at_633_nm": {"ε1": -15, "ε2": 3.4}, "dip_in_reflectance": {"wavelength_nm": 460, "reflectance_percent": 54}, "interband_ε2": {"0.5 eV": 49, "0.75 eV": 16, "1 eV": 7.5, "1.25 eV": 4.2, "1.5 eV": 2.5, "2 eV": 2.6, "3 eV": 6.1, "5 eV": 3.4}, "plasmonic_quality_−ε1/ε2_at_633_nm": 4.6, "colour_CIELAB": {"L*": 92, "a*": 0, "b*": 20, "C*": 20}, "sunlight_absorbed_by_an_opaque_piece_percent": 14, "daylight_through_a_10_nm_film_percent": 53, "width_of_hyperbolic_range_eV": 0.0, "absorption_of_a_small_sphere_in_water_um2_per_um3": {"400 to 700 nm": 28, "700 to 1350 nm": 0.7}, "mean_interband_ε2_from_800_to_2500_nm": 12}, "ground_state": {"method": "r²SCAN", "program": "dft", "energy_above_hull_meV_per_atom": 10, "magnetic_order": "none"}, "notes_on_the_results": {"notes": ["The free electrons' plasma energy is 7.72 eV (7.8 across c and 7.5 along c). With the transitions between bands, the lowest plasmon lies at 7.43 eV, where the mean ε₁ rises through zero and ε₂, with the free electrons' part, is 1.9.", "Up to 8 eV, the mean ε₂ of the transitions between bands has a local peak of 7.5 at 2.8 eV. It is already over 1 at 0.3 eV, the lowest energy that is looked at, so no onset is given. A clear window, in which it stays under 1 just above the plasmon, is looked for only where the plasmon lies under 5 eV.", "Between 0.5 and 5 eV, a small sphere of it in water absorbs with its most prominent peak at 2.55 eV, where its cross-section for each volume is 51 μm² per μm³ and ε is −5.0 + 4.8i for the polarisation that absorbs most. By 5 eV that cross-section has risen further, to 118. The sphere's plasmon needs ε₁ near −3.5 and a small ε₂."]}, "run_times": {"this_property": ["r²SCAN single point with independent-particle optics (20 atoms, 256 k-points, 128-point k-mesh for the optics, 278 bands, k·p interpolation between the k-points): 2.1 min on 16 vCPUs (Intel Xeon)."]}}